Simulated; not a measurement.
{"formula": "Mo3Fe2N", "space_group": "P4_132", "property": "Bader charges", "method": {"name": "r²SCAN, with Bader's analysis of the density", "program": "our DFT code", "known_error": "In our tests on over 100 crystals, our DFT code's and VASP's mean charges of an element differed by 0.01 e in the median, and by about 0.3 e at most, in perchlorates, where our DFT code's match a calculation with all the electrons."}, "notes": ["A Bader charge is not an oxidation state: in a salt it's usually smaller, and in an alloy it also counts how the atoms share the space.", "Our own script averages the atoms' charges, and gives any maximum of the density on a bond between two like atoms of a non-metal or metalloid to those atoms.", "Electrons between the atoms, as in an electride, count as an atom's unless the density has a maximum there.", "The remaining notes are on the crystal's structure and ground state.", "r²SCAN can give a metal moments that are too large, or that the real one lacks, and can choose the wrong order.", "r²SCAN puts the magnetic metals Cr, Fe and Co too low in energy beside many of their compounds, so this crystal's energy above the hull may be too high."], "structure": {"cell": {"a": 6.699}, "sites": [["Mo", "12d", 0.125, 0.2031, 0.4531], ["Fe", "8c", 0.0694, 0.0694, 0.0694], ["N", "4a", 0.375, 0.375, 0.375]], "relaxed_in": "r²SCAN", "starting_structure": "a calculated one from the Alexandria database"}, "values": {"mean_charges_e": {"Mo": 0.61, "Fe": -0.13, "N": -1.55}, "mean_basin_volumes_Å3": {"Mo": 13.9, "Fe": 12.4, "N": 8.5}}, "ground_state": {"method": "r²SCAN", "program": "our DFT code", "energy_above_hull_meV_per_atom": 53, "magnetic_order": "ferromagnetic"}, "run_times": {"this_property": ["Our DFT code, r²SCAN single point with Bader charges (24 atoms, 500 k-points, spin-polarised): 2.2 min on 16 vCPUs (Intel Xeon)."]}}